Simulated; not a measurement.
{"formula": "CdCr2Se4", "space_group": "Fd-3m", "property": "relaxed structure and ground state", "method": {"name": "r²SCAN0", "program": "dft", "in_general": "The crystal is relaxed with density functional theory in a plane-wave PAW code, using r²SCAN0, a hybrid of r²SCAN with a quarter of exact exchange, with spin. DFT starts from a learned potential's guess (PET-MAD or PET-OMat) where that lies near the starting structure, and from the starting structure too where the guess goes far. A few collinear magnetic orders are tried wherever a moment survives, and the relaxation keeps the starting symmetry unless such an order lowers it. All this is at 0 K, for perfectly ordered crystals, without zero-point energy, spin–orbit coupling, a Hubbard U or long-range dispersion forces. Here r²SCAN relaxes each crystal first and searches its magnetic orders. r²SCAN0 then relaxes it again on a coarser k-mesh, and its energy is corrected to the usual mesh by the change that r²SCAN shows between the two. In HSE06, where we tested it, that leaves an error of about 2 meV per atom in an insulator, and up to 20 in a metal. Where both functionals give a crystal no moments and a gap of over 0.15 eV, and r²SCAN shows that the coarser mesh displaces its structure, that is corrected in the same way."}, "caution": "Some of these results are doubtful; see the notes after them.", "values": {"volume_Å3_per_atom": 22.42, "density_g_per_cm3": 5.63, "formation_energy_eV_per_atom": -0.985, "band_gap_eV": 2.15, "least_direct_gap_eV": 2.68, "magnetic_order": "ferromagnetic", "net_spin_moment_μB_per_formula_unit": 6.0, "largest_atomic_spin_moment_μB": 3.06}, "structure": {"origin_choice": 2, "cell": {"a": 10.788}, "sites": [["Cd", "8a", 0.125, 0.125, 0.125], ["Cr", "16d", 0.5, 0.5, 0.5], ["Se", "32e", 0.2643, 0.2643, 0.2643]], "relaxed_in": "r²SCAN0", "starting_structure": "a measured one from the Crystallography Open Database", "before_relaxation": {"space_group": "Fd-3m", "origin_choice": 2, "cell": {"a": 10.74}, "sites": [["Cd", "8a", 0.125, 0.125, 0.125], ["Cr", "16d", 0.5, 0.5, 0.5], ["Se", "32e", 0.2644, 0.2644, 0.2644]]}}, "measured": ["Measured at an unlisted temperature: a = 10.740 Å (Raccah et al., Journal of Applied Physics, 1966; COD 9012053). The relaxed volume is 1.4% larger. In the measured cell, the relaxed fractional coordinates put every atom within 0.01 Å of its measured place."], "notes_on_the_results": {"notes": ["Relaxed CdCr₂Se₄: space group Fd-3m, 14 atoms in the primitive cell, 22.42 Å³ per atom, 5.63 g/cm³", "Neighbours: Cd has 4 Se at 2.60 Å [CdSe₄ tetrahedron]. Cr has 6 Se at 2.55 Å [CrSe₆ octahedron, angles 83 to 97°]. Se has 3 Cr at 2.55 Å and 1 Cd at 2.60 Å. The shortest Cr–Cr distance is 3.81 Å.", "Formation energy: −0.985 eV per atom, from hcp Cd (space group P6_3/mmc), antiferromagnetic bcc Cr (space group Im-3m) and trigonal Se (space group P3_121).", "Magnetism: ferromagnetic, with a net moment of 6.00 μB per formula unit (μ₀M = 0.446 T). The moments within atomic spheres, whose radii are about 0.4 of each atom's shortest bond and so grow with it, are Cr 3.06, Se −0.13 μB. r²SCAN searched the magnetic orders from six collinear starts, and its best with opposed spins was then relaxed in r²SCAN0 too. In r²SCAN0 that lies 16.2 meV per Cr above parallel spins. In r²SCAN itself, the best order with opposed spins lies 17.1 meV per Cr above parallel spins.", "r²SCAN had relaxed the crystal to 22.56 Å³ per atom.", "In our tests HSE06 gave gaps of over 1 eV to several magnetic chalcogenides of V to Ni that may really be metals. So this one's gap may be false too, and its energy and structure are less sure than usual.", "Band gap (r²SCAN0): 2.15 eV, indirect, from Γ to a point near k = (0.86, 0, 0). Both edges belong to the majority spin. The least direct gap within one spin is 2.68 eV, at Γ. On this structure r²SCAN's gap is 0.89 eV, and its least direct gap within one spin is 1.08 eV. Here k is in the reciprocal axes of the conventional cell."], "on_the_method": {"caveats": ["In our tests HSE06 gave gaps of over 1 eV to several magnetic chalcogenides of V to Ni that may really be metals. So this one's gap may be false too, and its energy and structure are less sure than usual."]}}, "run_times": {"this_calculation": ["r²SCAN single point, 9 runs: from 16 s (14 atoms, 4×4×4 k-mesh, light settings) to 84 s (28 atoms, 16 k-points, spin-polarised) on 4 vCPUs (Intel Xeon), summing to 8.2 min.", "r²SCAN single point, 5 runs (28 atoms, spin-polarised): from 29 s to 2.0 min (both of those: 32 k-points, light settings) on 16 vCPUs (Intel Xeon), summing to 6.2 min.", "r²SCAN relaxation, 2 runs (spin-polarised): 1.9 min (14 atoms, 4×4×4 k-mesh, 6 steps) and 11 min (28 atoms, 64 k-points, 5 steps) on 16 vCPUs (Intel Xeon).", "r²SCAN0 single point, 3 runs (14 atoms, spin-polarised): from 45 s (3×3×3 k-mesh) to 4.2 min (32 k-points) on 16 vCPUs (Intel Xeon), summing to 8.9 min.", "r²SCAN0 single point, 2 runs (28 atoms, 16 k-points, spin-polarised): 4.8 to 5.1 min each on 32 vCPUs.", "PBEsol+U single point, 12 runs (spin-polarised): from 21 s (14 atoms, 2×2×2 k-mesh) to 1.7 min (28 atoms, 4 k-points) on 4 vCPUs (Intel Xeon), summing to 9.7 min.", "PBEsol+U search for the lowest filling of the orbitals, 2 runs (spin-polarised, light settings): 17 s (14 atoms, 2×2×2 k-mesh) and 43 s (28 atoms, 4 k-points) on 4 vCPUs (Intel Xeon).", "r²SCAN0 relaxation (14 atoms, 32 k-points, spin-polarised, 5 steps): 6.1 min on 16 vCPUs (Intel Xeon).", "r²SCAN0 relaxation (28 atoms, 16 k-points, spin-polarised, 4 steps): 12 min on 32 vCPUs (AMD EPYC).", "r²SCAN single point with band energies (14 atoms, 5×5×5 k-mesh, bands at 33 k-points, spin-polarised): 17 s on 16 vCPUs (Intel Xeon).", "r²SCAN single point with band energies (14 atoms, 5×5×5 k-mesh, bands at 12 k-points, spin-polarised): 1.8 min on 4 vCPUs (Intel Xeon).", "r²SCAN0 single point with band energies (14 atoms, 3×3×3 k-mesh, bands at 2 k-points, spin-polarised): 3.0 min on 16 vCPUs (Intel Xeon).", "Together these used 23 vCPU-hours."]}}